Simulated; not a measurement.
{"formula": "La6Bi2Te3S", "space_group": "C2/m", "property": "electric field gradients and quadrupole couplings", "method": {"name": "r²SCAN+rVV10", "program": "dft", "known_error": "In our tests on 74 crystals, 83 quadrupole couplings of various elements lay typically 10% from the measured ones, and within 25% four times in five, though small ones can be far off."}, "notes": ["The gradients are for atoms at rest. Vzz is the tensor's principal value of largest size. A coupling is the size of eQVzz/h, for the isotope's tabulated quadrupole moment Q (Stone, IAEA, INDC(NDS)-0833, 2021, and for Bi arXiv:2503.19488). A site's number counts its element's sites in the structure's order. The gradients are calculated with harder PAW data than usual, which can change the gradients at elements other than Bi by about a tenth.", "Spin–orbit coupling is left out, which can move the gradients at and beside Bi and Te. In our tests it moved some heavy elements' by next to nothing, and Bi's in Bi₂Se₃ by over half."], "values": {"sites": {"La1": {"Vzz_1e21_V_per_m2": 3.72, "asymmetry": 0.47, "isotope": "139La", "quadrupole_coupling_size_MHz": 18.5, "highest_NQR_line_MHz": 3.88}, "La2": {"Vzz_1e21_V_per_m2": 0.73, "asymmetry": 0.33, "isotope": "139La", "quadrupole_coupling_size_MHz": 3.62, "highest_NQR_line_MHz": 0.768}, "La3": {"Vzz_1e21_V_per_m2": -4.35, "asymmetry": 0.01, "isotope": "139La", "quadrupole_coupling_size_MHz": 21.7, "highest_NQR_line_MHz": 4.64}, "Bi": {"Vzz_1e21_V_per_m2": 4.06, "asymmetry": 0.26, "Vzz_axis": "at 73° to its shortest bond (to La)", "isotope": "209Bi", "quadrupole_coupling_size_MHz": 41.5, "highest_NQR_line_MHz": 6.87}, "Te1": {"Vzz_1e21_V_per_m2": -7.8, "asymmetry": 0.63}, "Te2": {"Vzz_1e21_V_per_m2": 4.04, "asymmetry": 0.43}, "S": {"Vzz_1e21_V_per_m2": -1.5, "asymmetry": 0.12, "isotope": "33S", "quadrupole_coupling_size_MHz": 2.51, "highest_NQR_line_MHz": 1.26}}}, "structure": {"cell": {"a": 19.864, "b": 4.525, "c": 9.126, "beta": 103.62}, "sites": [["La", "4i", 0.1515, 0, 0.5756], ["La", "4i", 0.166, 0, 0.0841], ["La", "4i", 0.4976, 0, 0.7177], ["Bi", "4i", 0.3345, 0, 0.1667], ["Te", "2a", 0, 0, 0], ["Te", "4i", 0.3276, 0, 0.6619], ["S", "2c", 0, 0, 0.5]], "relaxed_in": "r²SCAN+rVV10", "starting_structure": "a calculated one from the Alexandria database"}, "ground_state": {"method": "r²SCAN+rVV10", "program": "dft", "energy_above_hull_meV_per_atom": 33, "magnetic_order": "none"}, "notes_on_the_results": {"notes": ["By Löwdin's projections, Bi's p orbital along the axis of Vzz holds 1.28 electrons, and the two across it 1.27 each on average. These counts move charge from anions to cations, so they compare only between sites with like neighbours, and to about 0.03 electron. In our tests an imbalance of under 0.2 electron followed the gradient poorly.", "At La1, La2, La3, Te1, Te2 and S, a coarser mesh of k-points may change the gradient by up to a quarter, or by 0.04 × 10²¹ V/m² where it is small."]}, "run_times": {"this_property": ["r²SCAN+rVV10 single point with electric field gradients, 2 runs (12 atoms, 800 eV cutoff): 51 s (240 k-points) and 1.8 min (525 k-points) on 16 vCPUs (AMD EPYC).", "r²SCAN+rVV10 single point (12 atoms, 240 k-points): 31 s on 16 vCPUs (AMD EPYC).", "Together these used 50 vCPU-minutes."]}}